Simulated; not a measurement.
{"formula": "ZrPdPtAl", "space_group": "F-43m", "property": "plasma frequency and Fermi velocity", "method": {"name": "r²SCAN", "program": "The DFT code and BoltzTraP2 26.3.1", "known_error": "In our tests on 28 metals, its plasma frequencies missed the measured ones by 13% in the median and were mostly too high, most of all in the magnets Fe and FeSn, at 1.7 and 2.6 times the measured."}, "notes": ["BoltzTraP2 interpolated the bands from 120 irreducible k-points. The sums over the Fermi surface are at 300 K, without spin–orbit coupling. The plasma frequency is Drude's, unscreened. All electrons are taken to have one mean free path λ, which isn't calculated. Correlations that make electrons heavier are left out."], "values": {"plasma_frequency_eV": 4.78, "rms_fermi_velocity_1e5_m_per_s": 5.05, "resistivity_times_mean_free_path_1e-16_ohm_m2": 11.3}, "structure": {"cell": {"a": 6.432}, "sites": [["Zr", "4a", 0, 0, 0], ["Pd", "4c", 0.25, 0.25, 0.25], ["Pt", "4d", 0.75, 0.75, 0.75], ["Al", "4b", 0.5, 0.5, 0.5]], "relaxed_in": "r²SCAN", "starting_structure": "a calculated one from the Open Quantum Materials Database"}, "ground_state": {"method": "r²SCAN", "program": "dft", "energy_above_hull_meV_per_atom": 88, "magnetic_order": "none"}, "notes_on_the_results": {"notes": ["On their own k-mesh, these sums have 0.57 states per eV and atom at the Fermi level."]}, "run_times": {"this_property": ["r²SCAN single point with band energies, 3 runs (4 atoms, 9×9×9 k-mesh): from 10 s (bands at 120 k-points) to 19 s (bands at 320 k-points) on 4 vCPUs, summing to 40 s.", "BoltzTraP2, band interpolation and Boltzmann transport, 2 runs (4 atoms, 3 bands): 5 s (120 irreducible k-points) and 8 s (47 irreducible k-points) on 4 vCPUs.", "Together these used 3.5 vCPU-minutes."]}}